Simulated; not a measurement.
{"formula": "Pb4Zr3TiO12", "space_group": "Cm", "property": "electronic permittivity and Born charges", "method": {"name": "HSE06 perturbation theory, with the ions held, on the structure from r²SCAN", "program": "dft", "known_error": "In our tests of HSE06 on 19 crystals without moments, the electronic permittivity was typically 2% from the measured one, and at worst 35% too low."}, "notes": ["Those differ slightly, which adds to the error of any difference between the runs, and can by itself fail a check.", "The indices and the reflectance, at normal incidence, hold well below the gap and above the vibrations, and the polarisability is by Clausius and Mossotti's relation. A single permittivity is a mean over directions, and the single index and the reflectance follow from the mean electronic permittivity. The principal indices are listed lowest first, and the birefringence is their spread.", "Tensors have x along a and y in the plane of a and b, and a Born tensor is that of the atom at its site's listed position, with a row for each direction of the field. An element's sites are numbered in the structure's order.", "The structure's stability wasn't tested in HSE06.", "The values leave out spin–orbit coupling.", "The remaining notes are on the crystal's structure and ground state.", "In a wide-gap oxide of Ti, V, Nb, Ta, Mo or W, the gap in r²SCAN is typically 0 to 15% below the measured edge of absorption, by our tests.", "With spin–orbit coupling a gap in r²SCAN is usually too narrow, so it needn't be nearer the real one than the gap without."], "caution": "Some of these results are doubtful; see the notes after them.", "structure": {"cell": {"a": 11.717, "b": 11.62, "c": 4.187, "beta": 91.04}, "sites": [["Pb", "2a", 0, 0, 0], ["Pb", "2a", 0.4882, 0, 0.0007], ["Pb", "4b", 0.2388, 0.2431, 0.9941], ["Zr", "2a", 0.7169, 0, 0.5518], ["Zr", "4b", 0.4684, 0.2524, 0.5506], ["Ti", "2a", 0.2217, 0, 0.5313], ["O", "2a", 0.2031, 0, 0.1003], ["O", "2a", 0.697, 0, 0.0725], ["O", "4b", 0.0772, 0.3811, 0.5991], ["O", "4b", 0.085, 0.1171, 0.6028], ["O", "4b", 0.324, 0.1224, 0.5955], ["O", "4b", 0.3277, 0.3656, 0.5997], ["O", "4b", 0.4475, 0.2468, 0.0699]], "relaxed_in": "r²SCAN", "starting_structure": "a calculated one from the Open Quantum Materials Database"}, "values": {"electronic_permittivity": 5.24, "refractive_index": 2.29, "principal_refractive_indices": [2.241, 2.31, 2.315], "birefringence": 0.074, "reflectance_below_the_gap": 0.154, "electronic_polarisability_Å3_per_formula_unit": 39.8, "electronic_permittivity_tensor": [[5.17, 0, 0.17], [0, 5.34, 0], [0.17, 0, 5.21]], "born_charges_e": [{"site": "Pb1", "mean": 3.33, "tensor": [[3.32, 0, 0], [0, 3.29, 0], [0.18, 0, 3.38]]}, {"site": "Pb2", "mean": 3.37, "tensor": [[3.47, 0, 0.02], [0, 3.33, 0], [0.01, 0, 3.29]]}, {"site": "Pb3", "mean": 3.39, "tensor": [[3.39, 0.12, 0.06], [0.03, 3.5, 0.04], [-0.01, -0.06, 3.29]]}, {"site": "Zr1", "mean": 5.77, "tensor": [[5.56, 0, 0.23], [0, 6.0, 0], [0.22, 0, 5.76]]}, {"site": "Zr2", "mean": 5.73, "tensor": [[5.59, -0.05, 0.26], [0.05, 5.86, 0.07], [0.34, 0.18, 5.73]]}, {"site": "Ti", "mean": 5.27, "tensor": [[4.94, 0, 0.88], [0, 5.68, 0], [0.65, 0, 5.19]]}, {"site": "O1", "mean": -2.84, "tensor": [[-2.29, 0, -0.86], [0, -1.84, 0], [-0.6, 0, -4.4]]}, {"site": "O2", "mean": -3.01, "tensor": [[-2.5, 0, -0.25], [0, -2.06, 0], [-0.31, 0, -4.48]]}, {"site": "O3", "mean": -3.01, "tensor": [[-3.16, -1.07, 0.02], [-1.0, -3.63, -0.33], [0.04, -0.3, -2.24]]}, {"site": "O4", "mean": -2.98, "tensor": [[-3.13, 1.01, 0], [1.02, -3.49, 0.33], [-0.01, 0.39, -2.33]]}, {"site": "O5", "mean": -2.97, "tensor": [[-3.02, -1.14, -0.14], [-1.21, -3.7, -0.57], [-0.21, -0.64, -2.19]]}, {"site": "O6", "mean": -3.06, "tensor": [[-3.36, 1.11, 0.07], [1.1, -3.63, 0.34], [0.07, 0.3, -2.2]]}, {"site": "O7", "mean": -3.03, "tensor": [[-2.56, -0.09, -0.27], [-0.12, -2.12, -0.07], [-0.3, -0.08, -4.42]]}]}, "ground_state": {"method": "r²SCAN", "program": "dft", "energy_above_hull_meV_per_atom": 34, "magnetic_order": "none"}, "notes_on_the_results": {"notes": ["The field's k-mesh was a little too coarse. So HSE06's response is corrected by two thirds of the change that r²SCAN shows from that mesh to a converged one, since HSE06's electronic permittivity changed by about that share in our tests. Uncorrected, the mean electronic permittivity is 5.10."]}, "run_times": {"this_property": ["HSE06 single point (20 atoms, 8 k-points): 17 s on 16 vCPUs (AMD EPYC).", "HSE06 DFPT permittivity and Born charges with their ground state (20 atoms, 8 k-points): 6.0 min on 16 vCPUs (AMD EPYC).", "r²SCAN DFPT permittivity and Born charges with their ground state (20 atoms, 8 k-points): 34 s on 16 vCPUs (AMD EPYC).", "r²SCAN DFPT permittivity and Born charges with their ground state (20 atoms, 40 k-points, further k-points of its own for the field's response): 20 s on 16 vCPUs (AMD EPYC).", "Together these used 1.9 vCPU-hours."]}}